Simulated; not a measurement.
{"formula": "NiAl3", "space_group": "Pnma", "property": "shifts of the vibrations at Γ with pressure", "method": {"name": "harmonic modes at Γ, from force constants by perturbation theory in r²SCAN, in cells with 2% less and more volume, with the shape and atoms relaxed", "program": "The DFT code, with our own scripts for the modes and their slopes", "known_error": "In our only test on a metal, Sb, the slope was nearly twice the measured one, while in 14 insulators without moments, half of 62 measured slopes, all under 10 cm⁻¹ per GPa, were met within 0.4."}, "notes": ["A Grüneisen parameter is −d ln ν/d ln V, and a slope is that times the frequency over the bulk modulus, both at zero pressure and 0 K.", "In our tests, two codes' Grüneisen parameters differed by up to 0.15 for lines above 170 cm⁻¹, and mostly by up to 0.4 for those from 90 to 150, and none under 90 was compared. For a line near 90 cm⁻¹ that pressure softens fast, they were −5.9 and −4.4.", "The k-points can move a metal's low modes far: in our tests a denser mesh raised one by half in one metal, and made a large imaginary one real in another."], "caution": "Some of these results are doubtful; see the notes after them.", "values": {"highest_mode_slope_cm-1_per_GPa": 5.4, "highest_mode_gruneisen_parameter": 1.61, "least_gruneisen_parameter_of_modes_from_50_cm-1": 0.8, "modes": [{"frequency_cm-1": 116, "symmetry": "B3g", "allowed_in": "Raman", "gruneisen_parameter": 1.2, "slope_cm-1_per_GPa": 1.1, "kinetic_energy_and_motion": "Al 96%"}, {"frequency_cm-1": 136, "symmetry": "Ag", "allowed_in": "Raman", "gruneisen_parameter": 1.7, "slope_cm-1_per_GPa": 1.8, "kinetic_energy_and_motion": "Al 60%, Ni 40%"}, {"frequency_cm-1": 137, "symmetry": "B1g", "allowed_in": "Raman", "gruneisen_parameter": 1.1, "slope_cm-1_per_GPa": 1.2, "kinetic_energy_and_motion": "Al 100%"}, {"frequency_cm-1": 142, "symmetry": "B1u", "allowed_in": "infrared", "gruneisen_parameter": 1.1, "slope_cm-1_per_GPa": 1.2, "kinetic_energy_and_motion": "Al 72%, Ni 28%"}, {"frequency_cm-1": 154, "symmetry": "Au", "allowed_in": "neither Raman nor infrared", "gruneisen_parameter": 0.8, "slope_cm-1_per_GPa": 0.9, "kinetic_energy_and_motion": "Al 75%, Ni 25%"}, {"frequency_cm-1": 158, "symmetry": "Ag", "allowed_in": "Raman", "gruneisen_parameter": 1.3, "slope_cm-1_per_GPa": 1.6, "kinetic_energy_and_motion": "Ni 61%, Al 39%"}, {"frequency_cm-1": 162, "symmetry": "B2g", "allowed_in": "Raman", "gruneisen_parameter": 0.9, "slope_cm-1_per_GPa": 1.1, "kinetic_energy_and_motion": "Ni 84%, Al 16%"}, {"frequency_cm-1": 178, "symmetry": "B2g", "allowed_in": "Raman", "gruneisen_parameter": 1.74, "slope_cm-1_per_GPa": 2.5, "kinetic_energy_and_motion": "Al 77%, Ni 23%"}, {"frequency_cm-1": 181, "symmetry": "Au", "allowed_in": "neither Raman nor infrared", "gruneisen_parameter": 1.51, "slope_cm-1_per_GPa": 2.2, "kinetic_energy_and_motion": "Al 67%, Ni 33%"}, {"frequency_cm-1": 181, "symmetry": "Ag", "allowed_in": "Raman", "gruneisen_parameter": 1.19, "slope_cm-1_per_GPa": 1.7, "kinetic_energy_and_motion": "Ni 57%, Al 43%"}, {"frequency_cm-1": 184, "symmetry": "B3u", "allowed_in": "infrared", "gruneisen_parameter": 1.17, "slope_cm-1_per_GPa": 1.7, "kinetic_energy_and_motion": "Ni 76%, Al 24%"}, {"frequency_cm-1": 202, "symmetry": "B3g", "allowed_in": "Raman", "gruneisen_parameter": 1.32, "slope_cm-1_per_GPa": 2.1, "kinetic_energy_and_motion": "Ni 68%, Al 32%"}, {"frequency_cm-1": 207, "symmetry": "B1g", "allowed_in": "Raman", "gruneisen_parameter": 1.17, "slope_cm-1_per_GPa": 1.9, "kinetic_energy_and_motion": "Al 91%"}, {"frequency_cm-1": 207, "symmetry": "Au", "allowed_in": "neither Raman nor infrared", "gruneisen_parameter": 1.36, "slope_cm-1_per_GPa": 2.2, "kinetic_energy_and_motion": "Al 92%"}, {"frequency_cm-1": 209, "symmetry": "B2u", "allowed_in": "infrared", "gruneisen_parameter": 1.7, "slope_cm-1_per_GPa": 2.8, "kinetic_energy_and_motion": "Al 98%"}, {"frequency_cm-1": 222, "symmetry": "Ag", "allowed_in": "Raman", "gruneisen_parameter": 2.05, "slope_cm-1_per_GPa": 3.6, "kinetic_energy_and_motion": "Al 93%"}, {"frequency_cm-1": 223, "symmetry": "B2g", "allowed_in": "Raman", "gruneisen_parameter": 1.7, "slope_cm-1_per_GPa": 3.0, "kinetic_energy_and_motion": "Al 56%, Ni 44%"}, {"frequency_cm-1": 224, "symmetry": "B2u", "allowed_in": "infrared", "gruneisen_parameter": 1.27, "slope_cm-1_per_GPa": 2.3, "kinetic_energy_and_motion": "Al 75%, Ni 25%"}, {"frequency_cm-1": 229, "symmetry": "B1u", "allowed_in": "infrared", "gruneisen_parameter": 1.49, "slope_cm-1_per_GPa": 2.7, "kinetic_energy_and_motion": "Ni 81%, Al 19%"}, {"frequency_cm-1": 238, "symmetry": "B3u", "allowed_in": "infrared", "gruneisen_parameter": 2.19, "slope_cm-1_per_GPa": 4.2, "kinetic_energy_and_motion": "Al 69%, Ni 31%"}, {"frequency_cm-1": 238, "symmetry": "B1g", "allowed_in": "Raman", "gruneisen_parameter": 1.65, "slope_cm-1_per_GPa": 3.1, "kinetic_energy_and_motion": "Ni 89%"}, {"frequency_cm-1": 246, "symmetry": "B3g", "allowed_in": "Raman", "gruneisen_parameter": 1.82, "slope_cm-1_per_GPa": 3.6, "kinetic_energy_and_motion": "Al 89%"}, {"frequency_cm-1": 252, "symmetry": "B1u", "allowed_in": "infrared", "gruneisen_parameter": 1.66, "slope_cm-1_per_GPa": 3.3, "kinetic_energy_and_motion": "Al 74%, Ni 26%"}, {"frequency_cm-1": 255, "symmetry": "B3u", "allowed_in": "infrared", "gruneisen_parameter": 1.86, "slope_cm-1_per_GPa": 3.8, "kinetic_energy_and_motion": "Al 65%, Ni 35%"}, {"frequency_cm-1": 257, "symmetry": "Au", "allowed_in": "neither Raman nor infrared", "gruneisen_parameter": 1.69, "slope_cm-1_per_GPa": 3.5, "kinetic_energy_and_motion": "Al 82%, Ni 18%"}, {"frequency_cm-1": 273, "symmetry": "B2g", "allowed_in": "Raman", "gruneisen_parameter": 1.9, "slope_cm-1_per_GPa": 4.2, "kinetic_energy_and_motion": "Al 79%, Ni 21%"}, {"frequency_cm-1": 282, "symmetry": "B1g", "allowed_in": "Raman", "gruneisen_parameter": 1.81, "slope_cm-1_per_GPa": 4.1, "kinetic_energy_and_motion": "Al 98%"}, {"frequency_cm-1": 283, "symmetry": "B1u", "allowed_in": "infrared", "gruneisen_parameter": 1.88, "slope_cm-1_per_GPa": 4.2, "kinetic_energy_and_motion": "Al 100%"}, {"frequency_cm-1": 285, "symmetry": "B3u", "allowed_in": "infrared", "gruneisen_parameter": 1.93, "slope_cm-1_per_GPa": 4.4, "kinetic_energy_and_motion": "Al 96%"}, {"frequency_cm-1": 290, "symmetry": "B3g", "allowed_in": "Raman", "gruneisen_parameter": 1.73, "slope_cm-1_per_GPa": 4.0, "kinetic_energy_and_motion": "Al 94%"}, {"frequency_cm-1": 293, "symmetry": "B2g", "allowed_in": "Raman", "gruneisen_parameter": 2.05, "slope_cm-1_per_GPa": 4.8, "kinetic_energy_and_motion": "Al 88%"}, {"frequency_cm-1": 293, "symmetry": "B2u", "allowed_in": "infrared", "gruneisen_parameter": 1.81, "slope_cm-1_per_GPa": 4.2, "kinetic_energy_and_motion": "Al 84%, Ni 16%"}, {"frequency_cm-1": 312, "symmetry": "Ag", "allowed_in": "Raman", "gruneisen_parameter": 1.97, "slope_cm-1_per_GPa": 4.9, "kinetic_energy_and_motion": "Al 83%, Ni 17%"}, {"frequency_cm-1": 317, "symmetry": "Au", "allowed_in": "neither Raman nor infrared", "gruneisen_parameter": 1.8, "slope_cm-1_per_GPa": 4.6, "kinetic_energy_and_motion": "Al 83%, Ni 17%"}, {"frequency_cm-1": 320, "symmetry": "Ag", "allowed_in": "Raman", "gruneisen_parameter": 1.78, "slope_cm-1_per_GPa": 4.5, "kinetic_energy_and_motion": "Al 94%"}, {"frequency_cm-1": 330, "symmetry": "B1u", "allowed_in": "infrared", "gruneisen_parameter": 1.87, "slope_cm-1_per_GPa": 4.9, "kinetic_energy_and_motion": "Al 85%, Ni 15%"}, {"frequency_cm-1": 332, "symmetry": "B3u", "allowed_in": "infrared", "gruneisen_parameter": 1.82, "slope_cm-1_per_GPa": 4.8, "kinetic_energy_and_motion": "Al 95%"}, {"frequency_cm-1": 333, "symmetry": "B2g", "allowed_in": "Raman", "gruneisen_parameter": 1.92, "slope_cm-1_per_GPa": 5.1, "kinetic_energy_and_motion": "Al 87%"}, {"frequency_cm-1": 337, "symmetry": "B1g", "allowed_in": "Raman", "gruneisen_parameter": 1.53, "slope_cm-1_per_GPa": 4.1, "kinetic_energy_and_motion": "Al 100%"}, {"frequency_cm-1": 357, "symmetry": "B1u", "allowed_in": "infrared", "gruneisen_parameter": 1.74, "slope_cm-1_per_GPa": 4.9, "kinetic_energy_and_motion": "Al 92%"}, {"frequency_cm-1": 366, "symmetry": "B2u", "allowed_in": "infrared", "gruneisen_parameter": 1.81, "slope_cm-1_per_GPa": 5.3, "kinetic_energy_and_motion": "Al 84%, Ni 16%"}, {"frequency_cm-1": 387, "symmetry": "Ag", "allowed_in": "Raman", "gruneisen_parameter": 1.69, "slope_cm-1_per_GPa": 5.2, "kinetic_energy_and_motion": "Al 88%"}, {"frequency_cm-1": 392, "symmetry": "B3u", "allowed_in": "infrared", "gruneisen_parameter": 1.7, "slope_cm-1_per_GPa": 5.3, "kinetic_energy_and_motion": "Al 94%"}, {"frequency_cm-1": 399, "symmetry": "B3g", "allowed_in": "Raman", "gruneisen_parameter": 1.72, "slope_cm-1_per_GPa": 5.5, "kinetic_energy_and_motion": "Al 89%"}, {"frequency_cm-1": 420, "symmetry": "B2g", "allowed_in": "Raman", "gruneisen_parameter": 1.61, "slope_cm-1_per_GPa": 5.4, "kinetic_energy_and_motion": "Al 97%"}], "bulk_modulus_GPa": 125, "percent_change_of_axes_for_1_percent_of_volume": {"a": 0.31, "b": 0.32, "c": 0.36}}, "structure": {"cell": {"a": 6.587, "b": 7.305, "c": 4.761}, "sites": [["Ni", "4c", 0.1296, 0.25, 0.0558], ["Al", "4c", 0.4902, 0.25, 0.916], ["Al", "8d", 0.1707, 0.5568, 0.8657]], "relaxed_in": "r²SCAN", "starting_structure": "a calculated one from the Materials Project"}, "ground_state": {"method": "r²SCAN", "program": "dft", "energy_above_hull_meV_per_atom": 0, "magnetic_order": "none"}, "notes_on_the_results": {"notes": ["If it's really a metal, free electrons largely hide the infrared lines.", "A separate calculation of its harmonic spectrum, by frozen waves, found no imaginary mode at its own wavevectors."]}, "run_times": {"this_property": ["r²SCAN relaxation in a fixed cell, 6 runs (16 atoms, 400 k-points): from 17 s (2 steps) to 35 s (4 steps) on 16 vCPUs, summing to 2.4 min.", "r²SCAN DFPT Γ-point phonons with their ground state, 3 runs (16 atoms, 400 k-points): 12 to 16 min each on 16 vCPUs (AMD EPYC), summing to 43 min.", "Together these used 12 vCPU-hours."]}}